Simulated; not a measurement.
{"formula": "InP", "space_group": "F-43m", "property": "surface energy and band edges", "of": {"face": "(1 1 1)", "terminations": ["P, with In at 0.85 Å beneath it as cut", "In, with P at 0.85 Å beneath it as cut"]}, "method": {"name": "r²SCAN+rVV10 on a slab", "program": "dft"}, "notes": ["The cut breaks 6.7 In–P (2.55 Å) bonds per nm², for the two new faces together.", "The slab's two sides differ, so its energy and stress are their means, and any pair of numbers is in the order of the terminations.", "The slab is bare and stoichiometric. A learned potential (PET-OMat) chose its cut."], "caution": "Some of these results are doubtful; see the notes after them.", "values": {"mean_surface_energy_J_per_m2": null, "ionisation_energy_eV": null, "electron_affinity_eV": null}, "structure": {"cell": {"a": 5.886}, "sites": [["In", "4a", 0, 0, 0], ["P", "4c", 0.25, 0.25, 0.25]], "relaxed_in": "r²SCAN+rVV10", "starting_structure": "a measured one from the Crystallography Open Database", "slab": {"atoms": 28, "thickness_A": 23.8, "surface_cell": {"a": 4.16, "b": 7.21, "gamma": 90.0}}}, "measured": ["The measured ionisation energy is 5.69 eV, on the (110) face, from the photoelectric threshold, on a single crystal's cleaved (110) face (Fischer, Physical Review, 1966).", "The measured electron affinity is 4.4 eV, on the (110) face, from the photoelectric threshold, on a single crystal's cleaved (110) face (Fischer, Physical Review, 1966).", "A measured value depends on the face, and on how clean and flat the surface was."], "ground_state": {"method": "r²SCAN+rVV10", "program": "dft", "energy_above_hull_meV_per_atom": 0, "magnetic_order": "none"}, "notes_on_the_results": {"notes": ["As cut, the slab has an electric field inside, from a polar cut or from charge that passes between its sides, and it wasn't relaxed. Another termination of this face needn't have one. Such a field tilts a slab's levels, and makes its energy depend on its thickness. So its figures are unreliable, and none is given as a value.", "The remaining notes are on the crystal's structure and ground state.", "At its size, the gap in r²SCAN+rVV10 is typically 20 to 40% too narrow, by our tests, and can be under half the real one."], "on_the_method": {"known_error": "None applies, since it gives no value."}}, "run_times": {"this_property": ["The learned potential PET-OMat, first guess at the structure, which DFT may not use (2 atoms): 8 s on 4 vCPUs (AMD EPYC).", "The learned potential PET-OMat, screening and relaxations of candidate slabs, 4 runs (at most 128 atoms): from 22 s (1 face) to 74 s (7 faces) on 16 vCPUs (AMD EPYC), summing to 2.6 min.", "r²SCAN+rVV10 relaxation in a fixed cell (14 atoms, 12 k-points, cell with vacuum, 3 steps): 98 s on 4 vCPUs (Intel Xeon).", "r²SCAN+rVV10 relaxation in a fixed cell, 3 runs (cell with vacuum): from 46 s (20 atoms, 12 k-points, 4 steps) to 2.4 min (28 atoms, 9 k-points, 5 steps) on 16 vCPUs, summing to 5.2 min.", "r²SCAN+rVV10 single point, 10 runs: from 5 s (2 atoms, 240 k-points) to 88 s (4 atoms, 2,080 k-points) on 4 vCPUs (Intel Xeon), summing to 6.8 min.", "r²SCAN+rVV10 single point, 6 runs: from 32 s (4 atoms, 2,072 k-points) to 5.3 min (48 atoms, 56 k-points, cell with vacuum) on 16 vCPUs, summing to 13 min.", "r²SCAN+rVV10 single point with band energies, 2 runs (cell with vacuum): 55 s (20 atoms, 20 k-points, bands at 33 k-points) and 98 s (28 atoms, 16 k-points, bands at 28 k-points) on 16 vCPUs (Intel Xeon).", "r²SCAN+rVV10 single point with band energies, 2 runs (2 atoms, bands at 1 k-point): 3 s (7×7×7 k-mesh) and 3 s (5×5×5 k-mesh) on 4 vCPUs (Intel Xeon).", "HSE06 single point with band energies (2 atoms, 7×7×7 k-mesh, bands at 2 k-points): 27 s on 16 vCPUs (Intel Xeon).", "HSE06 single point, 2 runs (9 k-points, cell with vacuum): 83 s (14 atoms) and 2.8 min (20 atoms) on 16 vCPUs (Intel Xeon).", "Together these used 8.2 vCPU-hours.", "These runs were for 4 cuts of its faces together."]}}